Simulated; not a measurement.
{"formula": "Ba3CaNb2O9", "space_group": "P-3m1", "property": "relaxed structure and formation energy", "method": {"name": "r²SCAN", "program": "dft", "known_error": "On oxides and halides in our tests, it missed measured formation enthalpies by 0.07 eV per atom and volumes by 1% on average. Its competing phases and elements may have used any of our builds. Put on one zero, their energies agreed within 0.13 meV per atom in nine of ten, but about one magnetic run in fifty ended in another state."}, "notes": ["The hull is built from a list of measured and predicted phases of these elements, in the same method. Most of those were relaxed by a learned potential and then loosely by DFT, which in a few left the potential's cell as it was.", "In our tests the cohesive energies of 22 transition metals missed by 0.4 eV per atom on average, and a compound carries its elements' errors in proportion.", "A label such as Ba1 counts that element's sites, in the structure's order.", "The formation energy is relative to bcc Ba, fcc Ca, bcc Nb and O₂ molecules.", "Our list of phases has no other structure of this formula, so none was compared.", "The relaxed crystal is itself among the listed phases, one from the Materials Project.", "In a wide-gap oxide of Ti, V, Nb, Ta, Mo or W, the gap in r²SCAN is typically 0 to 15% below the measured edge of absorption, by our tests."], "caution": "Some of these results are doubtful; see the notes after them.", "structure": {"cell": {"a": 5.913, "c": 7.303}, "sites": [["Ba", "1a", 0, 0, 0], ["Ba", "2d", "1/3", "2/3", 0.3271], ["Ca", "1b", 0, 0, 0.5], ["Nb", "2d", "1/3", "2/3", 0.8295], ["O", "3e", 0.5, 0, 0], ["O", "6i", 0.177, 0.823, 0.6867]], "relaxed_in": "r²SCAN", "before_relaxation": {"source": "a calculated one from the Materials Project", "space_group": "P-3m1", "cell": {"a": 5.991, "c": 7.394}, "sites": [["Ba", "1a", 0, 0, 0], ["Ba", "2d", "1/3", "2/3", 0.3278], ["Ca", "1b", 0, 0, 0.5], ["Nb", "2d", "1/3", "2/3", 0.8298], ["O", "3e", 0.5, 0, 0], ["O", "6i", 0.1764, 0.8236, 0.6868]]}}, "values": {"formation_energy_eV_per_atom": -3.247, "energy_above_hull_meV_per_atom": 0, "cohesive_energy_eV_per_atom": 6.36, "band_gap_eV": 3.32, "gap_is_direct": false, "least_direct_gap_eV": 3.44, "density_g_per_cm3": 5.87, "volume_Å3_per_atom": 14.74, "magnetic_order": "none", "dimensions_of_bonding": 3, "is_polar": false, "nearest_neighbours_Å": {"Nb–O": 1.91, "Ca–O": 2.27, "Ba–O": 2.92}, "neighbours": {"Ba1": "12 O (6 at 2.92 and 6 at 2.96 Å) [BaO₁₂ cuboctahedron]", "Ba2": "12 O (3 at 2.94, 6 at 2.96 and 3 at 3.08 Å) [BaO₁₂ cuboctahedron]", "Ca": "6 O at 2.27 Å [CaO₆ octahedron]", "Nb": "6 O (3 at 1.91 and 3 at 2.11 Å) [NbO₆ octahedron, uneven bonds]", "O1": "2 Nb at 2.11 Å (180° apart) and 4 Ba (2 at 2.94 and 2 at 2.96 Å)", "O2": "1 Nb at 1.91 Å, 1 Ca at 2.27 Å and 4 Ba (1 at 2.92, 2 at 2.96 and 1 at 3.08 Å)"}, "shortest_distances_of_other_pairs_Å": {"Ba–Nb": 3.6, "Ba–Ca": 3.64}, "lowest_mixture_of_other_formulas": [{"formula": "Ba5Nb4O15", "space_group": "P-3m1", "share_of_atoms": 0.533, "formation_energy_eV_per_atom": -3.21, "structure_is_from": "the Materials Project"}, {"formula": "Ba4Nb2O9", "space_group": "P6_3/m", "share_of_atoms": 0.333, "formation_energy_eV_per_atom": -3.145, "structure_is_from": "the Materials Project"}, {"formula": "CaO", "space_group": "Fm-3m", "share_of_atoms": 0.133, "formation_energy_eV_per_atom": -3.219, "structure_is_from": "the Materials Project"}], "energy_above_that_mixture_meV_per_atom": -57}, "notes_on_the_results": {"notes": ["A learned potential took the relaxation's first steps, and DFT finished it. Its relaxation looked for no distortion of lower symmetry, except any that an order of spins or orbitals brings. A separate calculation of its harmonic phonons, in the same method, gave an imaginary mode. That may mean that the crystal would distort at 0 K. These values are for the structure as given.", "Through its 12 O, Ba1 shares faces with 6 Ba, 2 Ca and 6 Nb, and corners with 12 Ba. Through its 12 O, Ba2 shares faces with 6 Ba, 3 Ca and 5 Nb, and corners with 12 Ba. Through its 6 O, Ca shares faces with 8 Ba, and corners with 6 Nb. Through its 6 O, Nb shares faces with 8 Ba, and corners with 3 Ca and 3 Nb (Nb–O–Nb 180°).", "No moments survive from a start with parallel spins.", "The band gap is indirect, from A to Γ. The least direct gap lies at Γ."]}, "run_times": {"relaxation_and_ground_state": ["The learned potential PET-MAD, first guess at the structure, which DFT may not use (15 atoms): 13 s on 4 vCPUs (Intel Xeon).", "r²SCAN single point, 2 runs (15 atoms): 14 s (240 k-points) and 15 s (4×4×4 k-mesh, spin-polarised) on 4 vCPUs (AMD EPYC).", "r²SCAN relaxation (15 atoms, 4×4×4 k-mesh, 4 steps): 12 s on 4 vCPUs (AMD EPYC).", "r²SCAN single point with band energies, 2 runs (15 atoms, 4×4×4 k-mesh): 10 s (bands at 7 k-points) and 12 s (bands at 39 k-points) on 4 vCPUs (AMD EPYC).", "Together these used 5.1 vCPU-minutes."]}}